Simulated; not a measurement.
{"formula": "LiZnPSe4", "space_group": "I-4", "property": "effective masses", "method": {"name": "r²SCAN+rVV10 without spin–orbit coupling or phonons, as the bare bands' conductivity masses, averaged over each edge's carriers at 300 K", "program": "The DFT code and BoltzTraP2 26.3.1", "known_error": "In our tests against HSE06 with spin–orbit coupling, r²SCAN's mean masses were 8% off for the electrons of 12 semiconductors and 13% off for the holes of nine, which were mostly too light."}, "notes": ["A carrier's mass is the harmonic mean over directions.", "The distance to the next band is the least at one k-point, among the states within 0.1 eV of the edge.", "Coordinates of k are in the reciprocal axes of the conventional cell.", "The remaining notes are on the crystal's structure and ground state.", "The gap in r²SCAN+rVV10 is typically 20 to 30% too narrow, by our tests."], "values": {"electron_mass_mₑ": 1.0, "electron_masses_by_direction_mₑ": {"in the ab plane": 1.1, "along c": 0.8}, "electron_density_of_states_mass_mₑ": 0.99, "effective_density_of_conduction_states_at_300_K_per_cm3": 2.5e+19, "conduction_bottom_at": "zone-boundary point k = (0, 0, 1)", "distance_to_the_next_conduction_band_eV": 1.47, "hole_mass_mₑ": 0.89, "hole_masses_by_direction_mₑ": {"in the ab plane": 0.82, "along c": 1.1}, "hole_density_of_states_mass_mₑ": 1.3, "effective_density_of_valence_states_at_300_K_per_cm3": 3.9e+19, "valence_top_at": "zone-boundary point k = (0.5, 0.5, 0)", "distance_to_the_next_valence_band_eV": 0.57}, "structure": {"cell": {"a": 6.021, "c": 9.38}, "sites": [["Li", "2a", 0, 0, 0], ["Zn", "2b", 0, 0, 0.5], ["P", "2c", 0, 0.5, 0.25], ["Se", "8g", 0.2213, 0.2666, 0.3647]], "relaxed_in": "r²SCAN+rVV10", "starting_structure": "a calculated one, made by putting other elements into a structure from the Materials Project or the Crystallography Open Database and relaxing it with the learned potential PET-OMat"}, "ground_state": {"method": "r²SCAN+rVV10", "program": "dft", "energy_above_hull_meV_per_atom": 23, "magnetic_order": "none"}, "run_times": {"this_property": ["r²SCAN+rVV10 single point with band energies (7 atoms, 4×4×4 k-mesh, bands at 48 k-points): 11 s on 4 vCPUs (Intel Xeon).", "r²SCAN+rVV10 single point with band energies, 4 runs (7 atoms, 4×4×4 k-mesh): from 6 s (bands at 320 k-points) to 9 s (bands at 257 k-points) on 16 vCPUs (AMD EPYC), summing to 30 s.", "BoltzTraP2, band interpolation and Boltzmann transport (7 atoms, 3 bands, 552 irreducible k-points): 9 s on 4 vCPUs (Intel Xeon).", "Together these used 9.3 vCPU-minutes."]}}